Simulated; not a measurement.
{"formula": "Pt2Si", "space_group": "I4/mmm", "property": "dilute substitutional solute", "of": {"solute": "V"}, "method": {"name": "r²SCAN supercell, relaxed in a fixed cell and corrected for its strain", "program": "our DFT code", "known_error": "In pure non-magnetic metals, plain r²SCAN missed 22 measured heats of solution by 0.13 eV on average and up to 0.5, 32 changes of volume by 0.6 Å³ and up to 3.8, with transition metals' the worst, and 18 bindings with a vacancy by 0.07 eV and up to 0.2, and all three heats at saturation were 0.3 to 0.7 eV too high; no compound was checked."}, "notes": ["One atom of V took the place of one of Si or Pt in a supercell of 48 atoms that repeats every 9.9 Å, and the atoms were relaxed in the fixed cell. Each of two unlike sites was calculated.", "No site between the atoms was calculated. Each relaxation kept its starting symmetry, so a lower form with less would have been missed. Zero-point motion and the entropy of vibrations are left out.", "The values leave out spin–orbit coupling."], "values": {"replaces": "Si", "heat_of_solution_from_its_element_eV": -0.22, "chemical_potential_of_the_replaced_atom_for_that_heat_from_its_element_eV": -1.88, "replaces_at_saturation": "Pt", "heat_of_solution_at_saturation_eV": 0.89, "change_of_volume_Å3_per_solute_atom": 4.0, "solute_moment_μB": 1.2}, "structure": {"cell": {"a": 3.945, "c": 5.952}, "sites": [["Pt", "4d", 0, 0.5, 0.25], ["Si", "2a", 0, 0, 0]], "relaxed_in": "r²SCAN", "starting_structure": "a measured one from the Crystallography Open Database"}, "ground_state": {"method": "r²SCAN", "program": "our DFT code", "energy_above_hull_meV_per_atom": 0, "magnetic_order": "none"}, "repeats": [{"of": "a solute", "report": ["V as a solute, by VASP in r²SCAN, with the atoms where our DFT code left them, and our DFT code's values in brackets: its heat of solution is −0.12 eV (−0.22), its heat at saturation is 1.52 eV (0.89) and it changes the volume by 3.9 Å³ (4.0).", "Only the sites that gave those values were repeated. The repeat keeps the first calculation's atoms and supercell, so it doesn't show whether a lower form was missed, or test the supercell's size. It takes the first calculation's corrections for finer k-points and for the cell's swelling, its bulk modulus, and its chemical potentials as counted from the elements."], "run_times": {"this_calculation": ["Our DFT code, r²SCAN single point (3 atoms, 432 k-points): 3 s on 4 vCPUs (Intel Xeon 6975P-C)."]}}], "notes_on_the_results": {"notes": ["Its heat of solution on Si is −0.22 eV, counted from bcc V (space group Im-3m), so dissolving it gives off heat. That is for the growth of the host that favours the solute most, with a chemical potential, counted from the element at 0 K, of −1.88 eV for Si, in equilibrium with solid Pt₅Si₂ from our own calculations. It would be −0.09 eV on Pt, in the growth that favours each. So those differences aren't site preferences. In a growth in which the host is poorest in Si, the V prefers the site of Si to that of Pt by 0.84 eV. In a growth in which the host is poorest in Pt, the V prefers the site of Pt to that of Si by 1.29 eV. At saturation the heat on Pt is 0.89 eV, with chemical potentials, counted from the elements at 0 K, of −0.98 eV for V and −0.92 eV for Pt, in equilibrium with solid VPtSi (structure by analogy). That heat depends on how stable solid VPtSi really is, for which only a predicted structure was used. The higher that is, the less dissolves.", "Relaxing moves the nearest atoms: 8 Pt by 0.07 Å outwards on average. By the cell's stress and the host's bulk modulus, each atom of V would swell the crystal by 4.0 Å³, or 26% of a mean atom's volume. For the fixed cell's strain, 0.01 eV has been taken off its energy there. The V has a moment of 1.24 μB. A real solute's may fluctuate or be screened, which this calculation can't show, and its size and heat depend on it. The cell has a net moment of 1.39 μB, along the solute's."]}, "run_times": {"this_property": ["Our DFT code, r²SCAN single point, 7 runs: from 9 s (3 atoms, 3,072 k-points) to 3.5 min (48 atoms, 192 k-points, spin-polarised) on 16 vCPUs (AMD EPYC), summing to 7.8 min.", "Our DFT code, r²SCAN relaxation in a fixed cell, 6 runs (48 atoms, 3×3×3 k-mesh, 4 steps): from 17 s to 62 s (spin-polarised) on 16 vCPUs (AMD EPYC), summing to 3.5 min.", "Its runs, timed or not, include those on the perfect crystal, but not any shared ones behind its elements' energies and its competing phases."]}}